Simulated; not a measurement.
{"formula": "MoO3", "space_group": "Pnma", "property": "the optical frequencies, with the atoms that move in each", "method": {"name": "lattice dynamics at Γ, starting from the crystal as relaxed in MS2", "program": "VASP 6.6.1", "run_in": "MS2", "as_run": ["VASP calculated the vibrations at Γ from displacements in MS2, for the relaxed crystal."], "in_general": "The harmonic frequencies at the zone centre of the primitive cell are calculated in the ground state's own method and magnetic order, for a metal or an insulator. They leave out the longitudinal shift, anharmonicity and the rest of the zone, so they can't show that a crystal is stable. Against 15 or more crystals' measurements, r²SCAN's and HSE06's highest frequency was typically 2 or 3% off, more if soft. Our DFT code gives the force constants, or VASP the forces on displaced atoms, from which our own scripts take them. The scripts impose the crystal's symmetry and the acoustic sum rule, and find the modes."}, "notes": ["VASP calculated the vibrations at Γ from displacements in MS2, for the relaxed crystal."], "values": {"lowest_optical_vibration_at_Γ_in_cm⁻¹": 21, "highest_vibration_at_Γ_without_the_longitudinal_shift_in_cm⁻¹": 1048}, "structure": {"cell": {"a": 15.109, "b": 3.675, "c": 3.908}, "sites": [["Mo", "4c", 0.0966, 0.25, 0.0756], ["O", "4c", 0.0824, 0.25, 0.5195], ["O", "4c", 0.2065, 0.25, 0.0324], ["O", "4c", 0.4395, 0.25, 0.4981]], "relaxed_in": "MS2", "starting_structure": "a measured one from the Crystallography Open Database"}, "notes_on_the_results": {"notes": ["Optical vibrations at Γ in cm⁻¹, each with the element that has the largest share of its kinetic energy: 21 (67% Mo), 33 (69% Mo), 36 (69% Mo), 74 (71% Mo), 83 (74% Mo), 104 (73% Mo), 113 (80% Mo), 134 (70% Mo), 134 (70% Mo), 180 (100% O), 193 (91% O), 203 (98% O), 217 (98% O), 219 (96% O), 233 (98% O), 234 (98% O), 247 (99% O), 260 (71% O), 267 (74% O), 276 (84% O), 280 (84% O), 328 (86% O), 329 (88% O), 332 (84% O), 334 (82% O), 349 (92% O), 354 (95% O), 355 (92% O), 356 (92% O), 432 (81% O), 459 (90% O), 459 (90% O), 477 (84% O), 533 (96% O), 534 (96% O), 641 (98% O), 641 (98% O), 770 (90% O), 775 (90% O), 776 (90% O), 778 (91% O), 1002 (88% O), 1044 (85% O), 1047 (85% O), 1048 (85% O). In a polar crystal these are the transverse frequencies.", "Each element's frequency in cm⁻¹, if one of its atoms moved in every primitive cell, all in step, with the other atoms held, as a root mean square over sites and directions: Mo 319 and O 510. That leaves out the forces between an atom and its own copies, the nearest 3.7 Å away, so an atom that moved alone could be far faster. The root mean square of all the frequencies at Γ, with the three acoustic ones as zero, is 470 cm⁻¹."]}, "run_times": {"this_calculation": ["VASP, MS2 forces in one displaced cell for Γ phonons, 16 runs (16 atoms, 36 k-points): 11 to 36 min each on 4 vCPUs, summing to 5.9 h."]}}